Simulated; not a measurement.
{"formula": "RhP3", "space_group": "Im-3", "property": "surface energy and work function", "of": {"face": "(2 1 1)", "terminations": ["2 Rh, with P at 0.25 Å beneath it as cut", "P, with P at 0.24 Å, P at 0.46 Å and P at 0.95 Å beneath it as cut"]}, "method": {"name": "r²SCAN on a slab", "program": "dft", "known_error": "In our r²SCAN tests, work functions were 0.2 eV too low on average and up to 0.7 (37 faces of 16 crystals), and five elements' mean surface energies within 21% of measurement; compounds' are untested."}, "notes": ["The surface stress is rough: in our test on one face of a metal, it went from 0.8 to 1.9 N/m with the mesh and the thickness.", "The cut breaks 12.7 Rh–P (2.35 Å) and 2.5 P–P (2.33 Å) bonds per nm², for the two new faces together.", "The slab's two sides differ, so its energy and stress are their means, and any pair of numbers is in the order of the terminations.", "The slab is bare and stoichiometric. A learned potential (PET-OMat) chose its cut and starting positions, from which r²SCAN relaxed it, with its middle held. A reconstruction may have been missed, and no other thickness was tried."], "caution": "The crystal's structure or ground state is in some doubt; see the notes after the results.", "structure": {"cell": {"a": 8.026}, "sites": [["Rh", "8c", 0.25, 0.25, 0.25], ["P", "24g", 0, 0.1396, 0.355]], "relaxed_in": "r²SCAN", "starting_structure": "a calculated one from the Materials Project", "slab": {"atoms": 64, "thickness_A": 13.1, "surface_cell": {"a": 6.95, "b": 11.35, "gamma": 90.0}}}, "values": {"mean_surface_energy_J_per_m2": 1.64, "work_function_eV": [4.29, 5.12], "mean_tensile_surface_stress_averaged_over_directions_N_per_m": 0.3, "outer_atoms_move_out_from_slab_middle_A": [{"Rh": {"least": -0.28, "greatest": -0.15}}, {"P": -0.28}]}, "ground_state": {"method": "r²SCAN", "program": "dft", "energy_above_hull_meV_per_atom": 0, "magnetic_order": "none"}, "notes_on_the_results": {"notes": ["Relaxing forms new P–P bonds of 2.36 Å in place of severed ones.", "Another cut of this face gives 1.62 J/m², as the mean of its two sides.", "The remaining notes are on the crystal's structure and ground state.", "The ground state's bands, in r²SCAN, touch or overlap only slightly, and that functional can close a real gap."]}, "run_times": {"this_property": ["The learned potential PET-OMat, first guess at the structure, which DFT may not use (16 atoms): 11 s on 4 vCPUs (AMD EPYC).", "The learned potential PET-OMat, screening and relaxations of candidate slabs, 3 runs (at most 112 atoms): from 69 s (1 face) to 2.9 min (9 faces) on 16 vCPUs (AMD EPYC), summing to 5.9 min.", "r²SCAN relaxation in a fixed cell, 6 runs (cell with vacuum): from 33 s (48 atoms, 25 k-points, 5 steps) to 4.0 min (64 atoms, 24 k-points, 10 steps) on 16 vCPUs (AMD EPYC), summing to 12 min.", "r²SCAN single point, 9 runs: from 32 s (48 atoms, 49 k-points, cell with vacuum) to 2.5 min (64 atoms, 40 k-points, cell with vacuum) on 16 vCPUs (AMD EPYC), summing to 13 min.", "Together these used 8.3 vCPU-hours.", "These runs were for 6 cuts of its faces together."]}}